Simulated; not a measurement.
{"formula": "Rb2HfF6", "space_group": "P-3m1", "property": "orbital make-up of the electronic states", "method": {"name": "r²SCAN, with Löwdin's projections of the states", "program": "our DFT code", "known_error": "In our tests on 61 crystals, our DFT code and VASP agreed within 0.05 eV on a centre and 1 point on a share nine times in ten, but another choice of orbitals often changes a share by 10 to 60% of itself, and typically moves a centre by 0.1 eV, or by 0.3 for an early metal's d and 0.7 for a metal's p."}, "notes": ["Our DFT code projects the states on free atoms' orbitals, made orthogonal by Löwdin's method, and our own script averages over energy, so counts and shares are approximate.", "A shell's centre is the mean energy of the middle 80% of its filled states, over all its element's atoms, and its marks are the means around their 10% and 90% points. Its count includes its share of the bonds, so a formally empty shell has one too.", "What a shell has below the lowest energy that is counted, as in the 2s bands of N, O and F, is left out, so its count can be short.", "Energies are from the valence-band top, and states are counted down to −12 eV, or −17 for Rb 4p. A shell may have gaps between its marks, so its centre is a mean and needn't be a level. Weight in a distant band can pull a mark far out, and the centre too.", "The shares of the highest filled and the lowest empty state are means over any states that are degenerate with them. Those within 0.3 eV can differ, since a flatter band nearby can outweigh that state.", "The rest of the states lies in shells that aren't named, such as most elements' outer s, or in no orbital, as between the atoms. At the lowest empty state it is so large that the named shells are a poor description. Most metals' empty p shells aren't projected on, so their neighbours' counts and shares take in part of that weight.", "These states are calculated without spin–orbit coupling, which would split Hf 5d and Rb 4p.", "The remaining notes are on the crystal's structure and ground state.", "The gap of a halide in r²SCAN is typically 25 to 35% too narrow, by our tests."], "structure": {"cell": {"a": 6.106, "c": 4.773}, "sites": [["Rb", "2d", "1/3", "2/3", 0.3032], ["Hf", "1a", 0, 0, 0], ["F", "6i", 0.1584, 0.8416, 0.7698]], "relaxed_in": "r²SCAN", "starting_structure": "a measured one from the Crystallography Open Database"}, "values": {"filled_shells": {"Rb 4p": {"electrons_per_atom": 6.0, "centre_eV": -6.25, "lower_mark_eV": -6.4, "upper_mark_eV": -6.0}, "Hf 5d": {"electrons_per_atom": 1.5, "centre_eV": -1.91, "lower_mark_eV": -2.5, "upper_mark_eV": -1.5}, "F 2p": {"electrons_per_atom": 5.6, "centre_eV": -0.91, "lower_mark_eV": -2.2, "upper_mark_eV": -0.1}}, "shares_within_0.3_eV_of_the_valence_band_top_percent": {"F 2p": 99, "the rest": 1}, "shares_within_0.3_eV_of_the_conduction_band_bottom_percent": {"Hf 5d": 61, "F 2p": 13, "the rest": 26}, "shares_of_the_highest_filled_state_percent": {"F 2p": 100}, "shares_of_the_lowest_empty_state_percent": {"Hf 5d": 27, "F 2p": 6, "the rest": 67}}, "ground_state": {"method": "r²SCAN", "program": "our DFT code", "energy_above_hull_meV_per_atom": 0, "magnetic_order": "none"}, "notes_on_the_results": {"notes": ["The highest energy at which Rb 4p holds most of the states is −6.08 eV, and the next band begins 3.70 eV above that."]}, "run_times": {"this_property": ["Our DFT code, r²SCAN single point with density of states (9 atoms, 150 k-points, 1,452-point k-mesh for the density of states): 9 s on 16 vCPUs (AMD EPYC)."]}}